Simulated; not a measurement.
{"material": "amorphous B₀.₈Ti₀.₂O₁.₁₆N₀.₂₉ on GaN", "family": "amorphous insulators on GaN and silicon carbide", "design": {"channel": "GaN", "host": "B", "guest": "Ti", "share": 0.2, "nitrogen": 0.2}, "what": "one periodic stack of amorphous B₀.₈Ti₀.₂O₁.₁₆N₀.₂₉ and GaN(0001), with two interfaces", "formula": "Ga120Ti11B44H18N138O70", "method": "Quenched from the melt with the learned potential PET-MAD, and partly relaxed in r²SCAN with the channel's inner planes held. The barriers use this stack's line-up, HSE06 edges for the channel, and dielectric-dependent PBE0 edges for the vibrating glass. The channel is two mirrored halves, whose backs are capped with hydrogen and face each other across a gap.", "check_against_measurements": {"summary": "Barriers for holes were compared with 18 photoemission values from three groups, mostly of simple oxides on GaN. A change of insulator within one group's values was 0.63 eV off, against 1.03 eV for predicting no change, but among the metal oxides alone it was hardly better than predicting no change. Barriers for electrons failed the same check (1.6 eV off, no better than no change), and oxynitrides, the interface's own dipole and the other properties are unchecked.", "properties": {"barrier for holes": {"bar": "missed, with an error in a change of 0.63 eV, where 0.5 was allowed and predicting no change gives 1.03", "least_change_taken_as_resolved": "0.65 eV"}}, "failed": {"barrier for electrons": "an error in a change of 1.63 eV, against a bar of 0.50 and 1.60 for predicting no change"}}, "known_limit": "Against 12 measured cases on GaN and SiC, ten of this method's conduction edges were within about 0.8 eV, as often high as low. MgO's was about 3 eV too low, and that of an oxide of Al and Ti 1.5 eV too high. So a change in the barrier for electrons between insulators was no better than predicting none.", "caveats": ["By our own rule, a cell is partly crystallised if its cations' strongest Bragg peak is over half a perfect crystal's. Glassy ones have 0.15 to 0.4 of it, and some lie between.", "The hybrid's gaps of these glasses can miss those of real films by about 2 eV either way. Silica's is 9.9 eV against a measured 8.9 (Afanas'ev and Stesmans, 2000), and MgO's barriers on GaN are 2.3 eV for holes and 0.1 for electrons, against a measured 1.2 and 2.8 (Supardan and colleagues, 2019)."], "quench_ps": 13.8, "partly_crystallised": false, "strongest_bragg_peak_of_the_cations": 0.131, "barriers_ev": {"electrons": 1.176, "holes": 1.59}, "r2scan_gap_at_one_k_point_ev": 1.272, "largest_force_left_ev_angstrom": 0.622, "structure_from_learned_potential": {"lattice_angstrom": [[9.567, 5.524, 0.0], [-9.567, 5.524, 0.0], [0.0, 0.0, 47.376]], "sites_fractional": [["Ga", 0.9957, 0.4937, 0.5926], ["Ga", 0.1657, 0.8373, 0.5905], ["Ga", 0.9907, 0.9916, 0.5933], ["Ga", 0.1632, 0.3267, 0.5928], ["Ga", 0.3356, 0.6629, 0.5924], ["Ga", 0.3336, 0.1603, 0.5912], ["Ga", 0.4996, 0.4977, 0.5918], ["Ga", 0.6653, 0.8273, 0.5892], ["Ga", 0.5006, 0.996, 0.5883], ["Ga", 0.6602, 0.3272, 0.5938], ["Ga", 0.8326, 0.6662, 0.593], ["Ga", 0.8254, 0.1551, 0.596], ["N", 0.1661, 0.6652, 0.5806], ["N", 0.3347, 0.9978, 0.5768], ["N", 0.1637, 0.1583, 0.5801], ["N", 0.3299, 0.4935, 0.579], ["N", 0.4986, 0.8271, 0.5771], ["N", 0.4961, 0.329, 0.579], ["N", 0.6651, 0.6618, 0.5766], ["N", 0.8286, 0.9966, 0.5778], ["N", 0.669, 0.1668, 0.5788], ["N", 0.8281, 0.4955, 0.5803], ["N", 0.9962, 0.8294, 0.5778], ["N", 0.9941, 0.3245, 0.5801], ["Ga", 0.1667, 0.6664, 0.5381], ["Ga", 0.3334, 1.0, 0.5363], ["Ga", 0.1659, 0.1651, 0.5381], ["Ga", 0.3331, 0.499, 0.5377], ["Ga", 0.4999, 0.832, 0.5365], ["Ga", 0.5, 0.333, 0.5376], ["Ga", 0.667, 0.6661, 0.5366], ["Ga", 0.8331, 0.0005, 0.5373], ["Ga", 0.6688, 0.1679, 0.5378], ["Ga", 0.8321, 0.4996, 0.5383], ["Ga", 0.9985, 0.8328, 0.5373], ["Ga", 0.9985, 0.3311, 0.5384], ["N", 0.0, 0.5, 0.5239], ["N", 0.1667, 0.8333, 0.5239], ["N", 0.0, 0.0, 0.5239], ["N", 0.1667, 0.3333, 0.5239], ["N", 0.3333, 0.6667, 0.5239], ["N", 0.3333, 0.1667, 0.5239], ["N", 0.5, 0.5, 0.5239], ["N", 0.6667, 0.8333, 0.5239], ["N", 0.5, 0.0, 0.5239], ["N", 0.6667, 0.3333, 0.5239], ["N", 0.8333, 0.6667, 0.5239], ["N", 0.8333, 0.1667, 0.5239], ["Ga", 0.0, 0.5, 0.4826], ["Ga", 0.1667, 0.8333, 0.4826], ["Ga", 0.0, 0.0, 0.4826], ["Ga", 0.1667, 0.3333, 0.4826], ["Ga", 0.3333, 0.6667, 0.4826], ["Ga", 0.3333, 0.1667, 0.4826], ["Ga", 0.5, 0.5, 0.4826], ["Ga", 0.6667, 0.8333, 0.4826], ["Ga", 0.5, 0.0, 0.4826], ["Ga", 0.6667, 0.3333, 0.4826], ["Ga", 0.8333, 0.6667, 0.4826], ["Ga", 0.8333, 0.1667, 0.4826], ["N", 0.1667, 0.6667, 0.4691], ["N", 0.3333, 1.0, 0.4691], ["N", 0.1667, 0.1667, 0.4691], ["N", 0.3333, 0.5, 0.4691], ["N", 0.5, 0.8333, 0.4691], ["N", 0.5, 0.3333, 0.4691], ["N", 0.6667, 0.6667, 0.4691], ["N", 0.8333, 1.0, 0.4691], ["N", 0.6667, 0.1667, 0.4691], ["N", 0.8333, 0.5, 0.4691], ["N", 0.0, 0.8333, 0.4691], ["N", 1.0, 0.3333, 0.4691], ["Ga", 0.1667, 0.6667, 0.4278], ["Ga", 0.3333, 1.0, 0.4278], ["Ga", 0.1667, 0.1667, 0.4278], ["Ga", 0.3333, 0.5, 0.4278], ["Ga", 0.5, 0.8333, 0.4278], ["Ga", 0.5, 0.3333, 0.4278], ["Ga", 0.6667, 0.6667, 0.4278], ["Ga", 0.8333, 1.0, 0.4278], ["Ga", 0.6667, 0.1667, 0.4278], ["Ga", 0.8333, 0.5, 0.4278], ["Ga", 0.0, 0.8333, 0.4278], ["Ga", 1.0, 0.3333, 0.4278], ["N", 0.0, 0.5, 0.4143], ["N", 0.1667, 0.8333, 0.4143], ["N", 0.0, 0.0, 0.4143], ["N", 0.1667, 0.3333, 0.4143], ["N", 0.3333, 0.6667, 0.4143], ["N", 0.3333, 0.1667, 0.4143], ["N", 0.5, 0.5, 0.4143], ["N", 0.6667, 0.8333, 0.4143], ["N", 0.5, 0.0, 0.4143], ["N", 0.6667, 0.3333, 0.4143], ["N", 0.8333, 0.6667, 0.4143], ["N", 0.8333, 0.1667, 0.4143], ["Ga", 0.0, 0.5, 0.373], ["Ga", 0.1667, 0.8333, 0.373], ["Ga", 0.0, 0.0, 0.373], ["Ga", 0.1667, 0.3333, 0.373], ["Ga", 0.3333, 0.6667, 0.373], ["Ga", 0.3333, 0.1667, 0.373], ["Ga", 0.5, 0.5, 0.373], ["Ga", 0.6667, 0.8333, 0.373], ["Ga", 0.5, 0.0, 0.373], ["Ga", 0.6667, 0.3333, 0.373], ["Ga", 0.8333, 0.6667, 0.373], ["Ga", 0.8333, 0.1667, 0.373], ["N", 0.1667, 0.6667, 0.3594], ["N", 0.3333, 1.0, 0.3594], ["N", 0.1667, 0.1667, 0.3594], ["N", 0.3333, 0.5, 0.3594], ["N", 0.5, 0.8333, 0.3594], ["N", 0.5, 0.3333, 0.3594], ["N", 0.6667, 0.6667, 0.3594], ["N", 0.8333, 1.0, 0.3594], ["N", 0.6667, 0.1667, 0.3594], ["N", 0.8333, 0.5, 0.3594], ["N", 0.0, 0.8333, 0.3594], ["N", 1.0, 0.3333, 0.3594], ["H", 0.3333, 1.0, 0.3379], ["H", 0.1667, 0.1667, 0.3379], ["H", 0.3333, 0.5, 0.3379], ["H", 0.5, 0.8333, 0.3379], ["H", 0.6667, 0.6667, 0.3379], ["H", 0.6667, 0.1667, 0.3379], ["H", 0.8333, 0.5, 0.3379], ["H", 0.0, 0.8333, 0.3379], ["H", 1.0, 0.3333, 0.3379], ["Ga", 0.9909, 0.4993, 0.9991], ["Ga", 0.169, 0.8329, 0.0089], ["Ga", 0.9873, 0.9877, 0.0004], ["Ga", 0.1591, 0.3276, 0.0018], ["Ga", 0.3335, 0.6663, 0.9998], ["Ga", 0.3301, 0.1632, 0.0003], ["Ga", 0.4983, 0.4992, 0.0026], ["Ga", 0.6695, 0.8365, 0.9972], ["Ga", 0.4986, 0.0068, 0.0003], ["Ga", 0.6704, 0.3412, 0.9997], ["Ga", 0.838, 0.6891, 1.0], ["Ga", 0.8225, 0.1623, 0.9997], ["N", 0.1644, 0.662, 0.0131], ["N", 0.3329, 0.0005, 0.0157], ["N", 0.1589, 0.1588, 0.0127], ["N", 0.3272, 0.4961, 0.0138], ["N", 0.5002, 0.8363, 0.0123], ["N", 0.4974, 0.3312, 0.0131], ["N", 0.6626, 0.6694, 0.0138], ["N", 0.8288, 0.0019, 0.0143], ["N", 0.6642, 0.1727, 0.0144], ["N", 0.8332, 0.5146, 0.0134], ["N", 0.0074, 0.8362, 0.017], ["N", 0.9926, 0.3315, 0.0124], ["Ga", 0.1662, 0.6637, 0.0554], ["Ga", 0.3355, 0.0018, 0.0564], ["Ga", 0.1653, 0.1646, 0.0545], ["Ga", 0.3327, 0.4996, 0.0551], ["Ga", 0.5014, 0.8342, 0.0538], ["Ga", 0.5005, 0.3329, 0.0547], ["Ga", 0.6668, 0.6681, 0.0548], ["Ga", 0.832, 0.9999, 0.0548], ["Ga", 0.6669, 0.1677, 0.0549], ["Ga", 0.8332, 0.5024, 0.0543], ["Ga", 0.9991, 0.8333, 0.057], ["Ga", 0.998, 0.3323, 0.0543], ["N", 0.0, 0.5, 0.0683], ["N", 0.1667, 0.8333, 0.0683], ["N", 0.0, 0.0, 0.0683], ["N", 0.1667, 0.3333, 0.0683], ["N", 0.3333, 0.6667, 0.0683], ["N", 0.3333, 0.1667, 0.0683], ["N", 0.5, 0.5, 0.0683], ["N", 0.6667, 0.8333, 0.0683], ["N", 0.5, 0.0, 0.0683], ["N", 0.6667, 0.3333, 0.0683], ["N", 0.8333, 0.6667, 0.0683], ["N", 0.8333, 0.1667, 0.0683], ["Ga", 0.0, 0.5, 0.1096], ["Ga", 0.1667, 0.8333, 0.1096], ["Ga", 0.0, 0.0, 0.1096], ["Ga", 0.1667, 0.3333, 0.1096], ["Ga", 0.3333, 0.6667, 0.1096], ["Ga", 0.3333, 0.1667, 0.1096], ["Ga", 0.5, 0.5, 0.1096], ["Ga", 0.6667, 0.8333, 0.1096], ["Ga", 0.5, 0.0, 0.1096], ["Ga", 0.6667, 0.3333, 0.1096], ["Ga", 0.8333, 0.6667, 0.1096], ["Ga", 0.8333, 0.1667, 0.1096], ["N", 0.1667, 0.6667, 0.1232], ["N", 0.3333, 1.0, 0.1232], ["N", 0.1667, 0.1667, 0.1232], ["N", 0.3333, 0.5, 0.1232], ["N", 0.5, 0.8333, 0.1232], ["N", 0.5, 0.3333, 0.1232], ["N", 0.6667, 0.6667, 0.1232], ["N", 0.8333, 1.0, 0.1232], ["N", 0.6667, 0.1667, 0.1232], ["N", 0.8333, 0.5, 0.1232], ["N", 0.0, 0.8333, 0.1232], ["N", 1.0, 0.3333, 0.1232], ["Ga", 0.1667, 0.6667, 0.1645], ["Ga", 0.3333, 1.0, 0.1645], ["Ga", 0.1667, 0.1667, 0.1645], ["Ga", 0.3333, 0.5, 0.1645], ["Ga", 0.5, 0.8333, 0.1645], ["Ga", 0.5, 0.3333, 0.1645], ["Ga", 0.6667, 0.6667, 0.1645], ["Ga", 0.8333, 1.0, 0.1645], ["Ga", 0.6667, 0.1667, 0.1645], ["Ga", 0.8333, 0.5, 0.1645], ["Ga", 0.0, 0.8333, 0.1645], ["Ga", 1.0, 0.3333, 0.1645], ["N", 0.0, 0.5, 0.178], ["N", 0.1667, 0.8333, 0.178], ["N", 0.0, 0.0, 0.178], ["N", 0.1667, 0.3333, 0.178], ["N", 0.3333, 0.6667, 0.178], ["N", 0.3333, 0.1667, 0.178], ["N", 0.5, 0.5, 0.178], ["N", 0.6667, 0.8333, 0.178], ["N", 0.5, 0.0, 0.178], ["N", 0.6667, 0.3333, 0.178], ["N", 0.8333, 0.6667, 0.178], ["N", 0.8333, 0.1667, 0.178], ["Ga", 0.0, 0.5, 0.2193], ["Ga", 0.1667, 0.8333, 0.2193], ["Ga", 0.0, 0.0, 0.2193], ["Ga", 0.1667, 0.3333, 0.2193], ["Ga", 0.3333, 0.6667, 0.2193], ["Ga", 0.3333, 0.1667, 0.2193], ["Ga", 0.5, 0.5, 0.2193], ["Ga", 0.6667, 0.8333, 0.2193], ["Ga", 0.5, 0.0, 0.2193], ["Ga", 0.6667, 0.3333, 0.2193], ["Ga", 0.8333, 0.6667, 0.2193], ["Ga", 0.8333, 0.1667, 0.2193], ["N", 0.1667, 0.6667, 0.2328], ["N", 0.3333, 1.0, 0.2328], ["N", 0.1667, 0.1667, 0.2328], ["N", 0.3333, 0.5, 0.2328], ["N", 0.5, 0.8333, 0.2328], ["N", 0.5, 0.3333, 0.2328], ["N", 0.6667, 0.6667, 0.2328], ["N", 0.8333, 1.0, 0.2328], ["N", 0.6667, 0.1667, 0.2328], ["N", 0.8333, 0.5, 0.2328], ["N", 0.0, 0.8333, 0.2328], ["N", 1.0, 0.3333, 0.2328], ["H", 0.3333, 1.0, 0.2543], ["H", 0.1667, 0.1667, 0.2543], ["H", 0.3333, 0.5, 0.2543], ["H", 0.5, 0.8333, 0.2543], ["H", 0.6667, 0.6667, 0.2543], ["H", 0.6667, 0.1667, 0.2543], ["H", 0.8333, 0.5, 0.2543], ["H", 0.0, 0.8333, 0.2543], ["H", 1.0, 0.3333, 0.2543], ["B", 0.0062, 0.9525, 0.8008], ["B", 0.6026, 0.3923, 0.877], ["O", 0.5031, 0.5174, 0.9637], ["O", 0.137, 0.4719, 0.837], ["B", 0.6513, 0.1885, 0.8874], ["B", 0.1623, 0.3106, 0.6586], ["O", 0.8543, 0.3069, 0.7881], ["O", 0.7132, 0.8428, 0.7861], ["O", 0.5784, 0.9629, 0.748], ["B", 0.3755, 0.0584, 0.9487], ["O", 0.3228, 0.017, 0.9215], ["Ti", 0.0021, 0.0853, 0.742], ["O", 0.1696, 0.3191, 0.6308], ["O", 0.9412, 0.1982, 0.7587], ["O", 0.3687, 0.1344, 0.6324], ["O", 0.6225, 0.2804, 0.6319], ["B", 0.1924, 0.5656, 0.8596], ["B", 0.872, 0.0345, 0.6467], ["Ti", 0.6558, 0.8419, 0.7508], ["O", 0.7809, 0.2679, 0.7397], ["O", 0.7063, 0.075, 0.6959], ["O", 0.9836, 0.4807, 0.6311], ["O", 0.9457, 0.2256, 0.8711], ["B", 0.9207, 0.7538, 0.836], ["B", 0.7512, 0.5555, 0.8116], ["O", 0.1617, 0.9082, 0.6258], ["B", 0.8591, 0.2565, 0.7618], ["B", 0.2982, 0.8987, 0.9073], ["O", 0.0794, 0.4512, 0.7219], ["O", 0.3226, 0.1292, 0.9627], ["O", 0.4993, 0.1799, 0.7376], ["O", 0.377, 0.6653, 0.6303], ["O", 0.143, 0.291, 0.9623], ["B", 0.2579, 0.0021, 0.6427], ["B", 0.1254, 0.5714, 0.7408], ["Ti", 0.2022, 0.9865, 0.7713], ["Ti", 0.7794, 0.8072, 0.9388], ["O", 0.0621, 0.1474, 0.8409], ["N", 0.5141, 0.1246, 0.6724], ["Ti", 0.4583, 0.6065, 0.9401], ["O", 0.8154, 0.6686, 0.9288], ["B", 0.5079, 0.1898, 0.6457], ["B", 0.1303, 0.776, 0.8636], ["Ti", 0.5789, 0.0836, 0.7227], ["B", 0.1133, 0.3696, 0.706], ["O", 0.2043, 0.5663, 0.7646], ["O", 0.4491, 0.6664, 0.7518], ["O", 0.5619, 0.5235, 0.629], ["O", 0.8297, 0.6125, 0.8354], ["B", 0.5007, 0.7481, 0.6426], ["O", 0.7597, 0.0969, 0.9634], ["O", 0.6953, 0.7143, 0.7351], ["B", 0.9613, 0.9525, 0.6872], ["B", 0.3841, 0.1937, 0.7366], ["O", 0.6293, 0.7664, 0.6301], ["O", 0.7186, 0.1776, 0.8638], ["O", 0.3883, 0.749, 0.7911], ["B", 0.4259, 0.2612, 0.8412], ["Ti", 0.6171, 0.0254, 0.6546], ["O", 0.0375, 0.0031, 0.7116], ["O", 0.4949, 0.496, 0.7306], ["N", 0.3541, 0.8154, 0.9183], ["B", 0.3256, 0.7344, 0.94], ["O", 0.8813, 0.473, 0.6894], ["N", 0.325, 0.6474, 0.96], ["O", 0.5845, 0.6658, 0.9097], ["O", 0.2317, 0.7095, 0.7255], ["N", 0.0161, 0.9788, 0.7711], ["B", 0.265, 0.8469, 0.7243], ["B", 0.0745, 0.5521, 0.8301], ["O", 0.6368, 0.1037, 0.9097], ["O", 0.1426, 0.031, 0.8129], ["O", 0.765, 0.9877, 0.8646], ["O", 0.4619, 0.9335, 0.8221], ["B", 0.4596, 0.046, 0.83], ["O", 0.6143, 0.8116, 0.9556], ["O", 0.6009, 0.2773, 0.8881], ["B", 0.2166, 0.354, 0.9413], ["N", 0.9377, 0.9701, 0.6315], ["O", 0.7396, 0.7643, 0.8723], ["N", 0.1395, 0.6589, 0.8525], ["O", 0.2572, 0.9761, 0.6709], ["O", 0.3681, 0.5817, 0.7049], ["Ti", 0.8499, 0.4588, 0.726], ["N", 0.6824, 0.5264, 0.8902], ["B", 0.3696, 0.8551, 0.8003], ["O", 0.2762, 0.8905, 0.7909], ["O", 0.1835, 0.3059, 0.8782], ["Ti", 0.028, 0.4946, 0.6664], ["B", 0.6684, 0.655, 0.6322], ["B", 0.6637, 0.6489, 0.8892], ["B", 0.908, 0.8381, 0.6443], ["B", 0.8587, 0.4223, 0.799], ["N", 0.8735, 0.8476, 0.9724], ["O", 0.5161, 0.3822, 0.8552], ["O", 0.3049, 0.2564, 0.8323], ["N", 0.3873, 0.9292, 0.7062], ["O", 0.6899, 0.6234, 0.7986], ["N", 0.4748, 0.0217, 0.9612], ["N", 0.5211, 0.8258, 0.6684], ["O", 0.8078, 0.9837, 0.7276], ["B", 0.7965, 0.026, 0.6997], ["B", 0.8349, 0.4384, 0.949], ["O", 0.4963, 0.9745, 0.6264], ["N", 0.7956, 0.0992, 0.6355], ["N", 0.8773, 0.0153, 0.6781], ["O", 0.7089, 0.366, 0.9623], ["O", 0.9522, 0.8437, 0.6722], ["B", 0.1751, 0.1486, 0.8291], ["B", 0.7618, 0.7666, 0.8], ["O", 0.2335, 0.2525, 0.6728], ["O", 0.2157, 0.8653, 0.8837], ["N", 0.8146, 0.7011, 0.632], ["O", 0.8267, 0.9359, 0.9095], ["O", 0.1916, 0.6642, 0.6701], ["B", 0.3391, 0.6582, 0.769], ["B", 0.7772, 0.5497, 0.9132], ["B", 0.7785, 0.8984, 0.8824], ["O", 0.3063, 0.168, 0.7611], ["O", 0.1613, 0.2824, 0.7192], ["B", 0.0653, 0.2306, 0.8626], ["O", 0.2593, 0.5517, 0.8821], ["N", 0.2981, 0.4332, 0.9205], ["O", 0.3389, 0.2171, 0.7117], ["O", 0.8291, 0.4658, 0.9204], ["B", 0.4318, 0.5753, 0.7281], ["O", 0.7172, 0.5091, 0.7326], ["O", 0.1997, 0.9023, 0.7387], ["B", 0.8091, 0.1275, 0.8664], ["B", 0.6397, 0.5716, 0.7328], ["Ti", 0.6099, 0.0021, 0.9416], ["O", 0.7434, 0.4394, 0.7995], ["B", 0.2435, 0.2475, 0.7009], ["O", 0.9998, 0.574, 0.7475], ["B", 0.3837, 0.0154, 0.6827], ["Ti", 0.3506, 0.731, 0.6886], ["N", 0.4502, 0.1504, 0.8371], ["N", 0.0914, 0.3624, 0.6765], ["B", 0.2452, 0.4286, 0.8923], ["N", 0.8944, 0.8381, 0.8153], ["O", 0.9804, 0.5284, 0.8103], ["O", 0.9634, 0.4878, 0.9611], ["O", 0.0346, 0.8107, 0.8528]]}, "structure_after_r2scan": {"lattice_angstrom": [[9.567, 5.524, 0.0], [-9.567, 5.524, 0.0], [0.0, 0.0, 47.376]], "sites_fractional": [["Ga", 0.9992, 0.4967, 0.5928], ["Ga", 0.1684, 0.8394, 0.5906], ["Ga", 0.9929, 0.9946, 0.5928], ["Ga", 0.1657, 0.3301, 0.593], ["Ga", 0.3381, 0.6656, 0.5923], ["Ga", 0.336, 0.1628, 0.5911], ["Ga", 0.5024, 0.5002, 0.5918], ["Ga", 0.6675, 0.8299, 0.5891], ["Ga", 0.5031, 0.9987, 0.588], ["Ga", 0.663, 0.33, 0.593], ["Ga", 0.8355, 0.669, 0.593], ["Ga", 0.8287, 0.1581, 0.5952], ["N", 0.1689, 0.6678, 0.5805], ["N", 0.3368, 0.0003, 0.5766], ["N", 0.1663, 0.1618, 0.5801], ["N", 0.3324, 0.496, 0.5791], ["N", 0.501, 0.8296, 0.577], ["N", 0.4981, 0.3316, 0.5787], ["N", 0.6678, 0.6645, 0.5766], ["N", 0.8303, 0.9983, 0.5774], ["N", 0.6714, 0.1692, 0.5783], ["N", 0.8315, 0.4984, 0.5803], ["N", 0.9991, 0.832, 0.5778], ["N", 0.9972, 0.3279, 0.58], ["Ga", 0.1671, 0.6668, 0.5381], ["Ga", 0.3335, 0.0002, 0.5363], ["Ga", 0.1662, 0.1658, 0.5382], ["Ga", 0.3333, 0.4992, 0.5378], ["Ga", 0.5002, 0.8323, 0.5365], ["Ga", 0.5001, 0.3334, 0.5375], ["Ga", 0.6672, 0.6664, 0.5367], ["Ga", 0.8331, 0.0006, 0.5371], ["Ga", 0.6691, 0.1681, 0.5376], ["Ga", 0.8327, 0.5002, 0.5384], ["Ga", 0.9988, 0.8331, 0.5373], ["Ga", 0.9989, 0.3316, 0.5384], ["N", 0.0, 0.5, 0.5239], ["N", 0.1667, 0.8333, 0.5239], ["N", 0.0, 0.0, 0.5239], ["N", 0.1667, 0.3333, 0.5239], ["N", 0.3333, 0.6667, 0.5239], ["N", 0.3333, 0.1667, 0.5239], ["N", 0.5, 0.5, 0.5239], ["N", 0.6667, 0.8333, 0.5239], ["N", 0.5, 0.0, 0.5239], ["N", 0.6667, 0.3333, 0.5239], ["N", 0.8333, 0.6667, 0.5239], ["N", 0.8333, 0.1667, 0.5239], ["Ga", 0.0, 0.5, 0.4826], ["Ga", 0.1667, 0.8333, 0.4826], ["Ga", 0.0, 0.0, 0.4826], ["Ga", 0.1667, 0.3333, 0.4826], ["Ga", 0.3333, 0.6667, 0.4826], ["Ga", 0.3333, 0.1667, 0.4826], ["Ga", 0.5, 0.5, 0.4826], ["Ga", 0.6667, 0.8333, 0.4826], ["Ga", 0.5, 0.0, 0.4826], ["Ga", 0.6667, 0.3333, 0.4826], ["Ga", 0.8333, 0.6667, 0.4826], ["Ga", 0.8333, 0.1667, 0.4826], ["N", 0.1667, 0.6667, 0.4691], ["N", 0.3333, 1.0, 0.4691], ["N", 0.1667, 0.1667, 0.4691], ["N", 0.3333, 0.5, 0.4691], ["N", 0.5, 0.8333, 0.4691], ["N", 0.5, 0.3333, 0.4691], ["N", 0.6667, 0.6667, 0.4691], ["N", 0.8333, 1.0, 0.4691], ["N", 0.6667, 0.1667, 0.4691], ["N", 0.8333, 0.5, 0.4691], ["N", 0.0, 0.8333, 0.4691], ["N", 1.0, 0.3333, 0.4691], ["Ga", 0.1667, 0.6667, 0.4278], ["Ga", 0.3333, 1.0, 0.4278], ["Ga", 0.1667, 0.1667, 0.4278], ["Ga", 0.3333, 0.5, 0.4278], ["Ga", 0.5, 0.8333, 0.4278], ["Ga", 0.5, 0.3333, 0.4278], ["Ga", 0.6667, 0.6667, 0.4278], ["Ga", 0.8333, 1.0, 0.4278], ["Ga", 0.6667, 0.1667, 0.4278], ["Ga", 0.8333, 0.5, 0.4278], ["Ga", 0.0, 0.8333, 0.4278], ["Ga", 1.0, 0.3333, 0.4278], ["N", 0.0, 0.5, 0.4143], ["N", 0.1667, 0.8333, 0.4143], ["N", 0.0, 0.0, 0.4143], ["N", 0.1667, 0.3333, 0.4143], ["N", 0.3333, 0.6667, 0.4143], ["N", 0.3333, 0.1667, 0.4143], ["N", 0.5, 0.5, 0.4143], ["N", 0.6667, 0.8333, 0.4143], ["N", 0.5, 0.0, 0.4143], ["N", 0.6667, 0.3333, 0.4143], ["N", 0.8333, 0.6667, 0.4143], ["N", 0.8333, 0.1667, 0.4143], ["Ga", 0.0, 0.5, 0.373], ["Ga", 0.1667, 0.8333, 0.373], ["Ga", 0.0, 0.0, 0.373], ["Ga", 0.1667, 0.3333, 0.373], ["Ga", 0.3333, 0.6667, 0.373], ["Ga", 0.3333, 0.1667, 0.373], ["Ga", 0.5, 0.5, 0.373], ["Ga", 0.6667, 0.8333, 0.373], ["Ga", 0.5, 0.0, 0.373], ["Ga", 0.6667, 0.3333, 0.373], ["Ga", 0.8333, 0.6667, 0.373], ["Ga", 0.8333, 0.1667, 0.373], ["N", 0.1667, 0.6667, 0.3594], ["N", 0.3333, 1.0, 0.3594], ["N", 0.1667, 0.1667, 0.3594], ["N", 0.3333, 0.5, 0.3594], ["N", 0.5, 0.8333, 0.3594], ["N", 0.5, 0.3333, 0.3594], ["N", 0.6667, 0.6667, 0.3594], ["N", 0.8333, 1.0, 0.3594], ["N", 0.6667, 0.1667, 0.3594], ["N", 0.8333, 0.5, 0.3594], ["N", 0.0, 0.8333, 0.3594], ["N", 1.0, 0.3333, 0.3594], ["H", 0.3333, 1.0, 0.3379], ["H", 0.1667, 0.1667, 0.3379], ["H", 0.3333, 0.5, 0.3379], ["H", 0.5, 0.8333, 0.3379], ["H", 0.6667, 0.6667, 0.3379], ["H", 0.6667, 0.1667, 0.3379], ["H", 0.8333, 0.5, 0.3379], ["H", 0.0, 0.8333, 0.3379], ["H", 1.0, 0.3333, 0.3379], ["Ga", 0.9965, 0.5021, 0.9996], ["Ga", 0.1722, 0.8346, 0.0084], ["Ga", 0.9887, 0.9897, 0.0001], ["Ga", 0.1649, 0.3309, 0.0009], ["Ga", 0.3396, 0.6698, 0.9996], ["Ga", 0.3347, 0.1635, 0.9993], ["Ga", 0.5007, 0.5016, 0.0022], ["Ga", 0.6844, 0.8393, 0.9957], ["Ga", 0.5037, 0.0056, 0.9996], ["Ga", 0.6743, 0.3431, 0.9989], ["Ga", 0.8371, 0.6864, 0.0004], ["Ga", 0.8293, 0.1686, 0.0004], ["N", 0.1691, 0.6649, 0.0133], ["N", 0.3375, 0.0014, 0.0152], ["N", 0.1633, 0.1606, 0.0118], ["N", 0.3308, 0.4982, 0.0138], ["N", 0.5079, 0.838, 0.012], ["N", 0.5007, 0.3333, 0.0125], ["N", 0.6642, 0.6688, 0.0145], ["N", 0.8337, 0.0072, 0.0147], ["N", 0.6677, 0.1749, 0.014], ["N", 0.8365, 0.5148, 0.0136], ["N", 0.0092, 0.8373, 0.0161], ["N", 0.9998, 0.3352, 0.0127], ["Ga", 0.1669, 0.6642, 0.0554], ["Ga", 0.3361, 0.002, 0.056], ["Ga", 0.1658, 0.165, 0.054], ["Ga", 0.3329, 0.4998, 0.0549], ["Ga", 0.5029, 0.8347, 0.0533], ["Ga", 0.501, 0.3333, 0.0542], ["Ga", 0.6665, 0.6681, 0.0551], ["Ga", 0.8319, 0.0002, 0.055], ["Ga", 0.6669, 0.1679, 0.0546], ["Ga", 0.8332, 0.5022, 0.0544], ["Ga", 0.9994, 0.8335, 0.0565], ["Ga", 0.9992, 0.3327, 0.0544], ["N", 0.0, 0.5, 0.0683], ["N", 0.1667, 0.8333, 0.0683], ["N", 0.0, 0.0, 0.0683], ["N", 0.1667, 0.3333, 0.0683], ["N", 0.3333, 0.6667, 0.0683], ["N", 0.3333, 0.1667, 0.0683], ["N", 0.5, 0.5, 0.0683], ["N", 0.6667, 0.8333, 0.0683], ["N", 0.5, 0.0, 0.0683], ["N", 0.6667, 0.3333, 0.0683], ["N", 0.8333, 0.6667, 0.0683], ["N", 0.8333, 0.1667, 0.0683], ["Ga", 0.0, 0.5, 0.1096], ["Ga", 0.1667, 0.8333, 0.1096], ["Ga", 0.0, 0.0, 0.1096], ["Ga", 0.1667, 0.3333, 0.1096], ["Ga", 0.3333, 0.6667, 0.1096], ["Ga", 0.3333, 0.1667, 0.1096], ["Ga", 0.5, 0.5, 0.1096], ["Ga", 0.6667, 0.8333, 0.1096], ["Ga", 0.5, 0.0, 0.1096], ["Ga", 0.6667, 0.3333, 0.1096], ["Ga", 0.8333, 0.6667, 0.1096], ["Ga", 0.8333, 0.1667, 0.1096], ["N", 0.1667, 0.6667, 0.1232], ["N", 0.3333, 1.0, 0.1232], ["N", 0.1667, 0.1667, 0.1232], ["N", 0.3333, 0.5, 0.1232], ["N", 0.5, 0.8333, 0.1232], ["N", 0.5, 0.3333, 0.1232], ["N", 0.6667, 0.6667, 0.1232], ["N", 0.8333, 1.0, 0.1232], ["N", 0.6667, 0.1667, 0.1232], ["N", 0.8333, 0.5, 0.1232], ["N", 0.0, 0.8333, 0.1232], ["N", 1.0, 0.3333, 0.1232], ["Ga", 0.1667, 0.6667, 0.1645], ["Ga", 0.3333, 1.0, 0.1645], ["Ga", 0.1667, 0.1667, 0.1645], ["Ga", 0.3333, 0.5, 0.1645], ["Ga", 0.5, 0.8333, 0.1645], ["Ga", 0.5, 0.3333, 0.1645], ["Ga", 0.6667, 0.6667, 0.1645], ["Ga", 0.8333, 1.0, 0.1645], ["Ga", 0.6667, 0.1667, 0.1645], ["Ga", 0.8333, 0.5, 0.1645], ["Ga", 0.0, 0.8333, 0.1645], ["Ga", 1.0, 0.3333, 0.1645], ["N", 0.0, 0.5, 0.178], ["N", 0.1667, 0.8333, 0.178], ["N", 0.0, 0.0, 0.178], ["N", 0.1667, 0.3333, 0.178], ["N", 0.3333, 0.6667, 0.178], ["N", 0.3333, 0.1667, 0.178], ["N", 0.5, 0.5, 0.178], ["N", 0.6667, 0.8333, 0.178], ["N", 0.5, 0.0, 0.178], ["N", 0.6667, 0.3333, 0.178], ["N", 0.8333, 0.6667, 0.178], ["N", 0.8333, 0.1667, 0.178], ["Ga", 0.0, 0.5, 0.2193], ["Ga", 0.1667, 0.8333, 0.2193], ["Ga", 0.0, 0.0, 0.2193], ["Ga", 0.1667, 0.3333, 0.2193], ["Ga", 0.3333, 0.6667, 0.2193], ["Ga", 0.3333, 0.1667, 0.2193], ["Ga", 0.5, 0.5, 0.2193], ["Ga", 0.6667, 0.8333, 0.2193], ["Ga", 0.5, 0.0, 0.2193], ["Ga", 0.6667, 0.3333, 0.2193], ["Ga", 0.8333, 0.6667, 0.2193], ["Ga", 0.8333, 0.1667, 0.2193], ["N", 0.1667, 0.6667, 0.2328], ["N", 0.3333, 1.0, 0.2328], ["N", 0.1667, 0.1667, 0.2328], ["N", 0.3333, 0.5, 0.2328], ["N", 0.5, 0.8333, 0.2328], ["N", 0.5, 0.3333, 0.2328], ["N", 0.6667, 0.6667, 0.2328], ["N", 0.8333, 1.0, 0.2328], ["N", 0.6667, 0.1667, 0.2328], ["N", 0.8333, 0.5, 0.2328], ["N", 0.0, 0.8333, 0.2328], ["N", 1.0, 0.3333, 0.2328], ["H", 0.3333, 1.0, 0.2543], ["H", 0.1667, 0.1667, 0.2543], ["H", 0.3333, 0.5, 0.2543], ["H", 0.5, 0.8333, 0.2543], ["H", 0.6667, 0.6667, 0.2543], ["H", 0.6667, 0.1667, 0.2543], ["H", 0.8333, 0.5, 0.2543], ["H", 0.0, 0.8333, 0.2543], ["H", 1.0, 0.3333, 0.2543], ["B", 0.0309, 0.9804, 0.8002], ["B", 0.6176, 0.4085, 0.8784], ["O", 0.5138, 0.5369, 0.9637], ["O", 0.1637, 0.4949, 0.8352], ["B", 0.6573, 0.1973, 0.887], ["B", 0.1728, 0.3275, 0.659], ["O", 0.8918, 0.3386, 0.7877], ["O", 0.7392, 0.8699, 0.7851], ["O", 0.5925, 0.9814, 0.7467], ["B", 0.3934, 0.0639, 0.9474], ["O", 0.3513, 0.0331, 0.9195], ["Ti", 0.0231, 0.1067, 0.7413], ["O", 0.1666, 0.3271, 0.6311], ["O", 0.9629, 0.2163, 0.7586], ["O", 0.3727, 0.1386, 0.6319], ["O", 0.6266, 0.2898, 0.6309], ["B", 0.2302, 0.5941, 0.8567], ["B", 0.8804, 0.0426, 0.6463], ["Ti", 0.6749, 0.8671, 0.7505], ["O", 0.8091, 0.2943, 0.7399], ["O", 0.7209, 0.0932, 0.6947], ["O", 0.9966, 0.4915, 0.6314], ["O", 0.9441, 0.2434, 0.8679], ["B", 0.9448, 0.7748, 0.8336], ["B", 0.7757, 0.5799, 0.8091], ["O", 0.1692, 0.9087, 0.6262], ["B", 0.8871, 0.2818, 0.7617], ["B", 0.3026, 0.9085, 0.9056], ["O", 0.114, 0.4748, 0.7248], ["O", 0.3353, 0.129, 0.9619], ["O", 0.5335, 0.2159, 0.7344], ["O", 0.3828, 0.6737, 0.6299], ["O", 0.166, 0.3069, 0.9612], ["B", 0.2642, 0.0065, 0.6428], ["B", 0.1461, 0.5949, 0.7424], ["Ti", 0.2349, 0.0202, 0.772], ["Ti", 0.7897, 0.8172, 0.9369], ["O", 0.0733, 0.1722, 0.8402], ["N", 0.5225, 0.1356, 0.6714], ["Ti", 0.4704, 0.627, 0.9401], ["O", 0.8509, 0.6973, 0.9266], ["B", 0.5137, 0.1984, 0.645], ["B", 0.1652, 0.8044, 0.8598], ["Ti", 0.5931, 0.1003, 0.7209], ["B", 0.1369, 0.3926, 0.7074], ["O", 0.2252, 0.6032, 0.7674], ["O", 0.4662, 0.6912, 0.7534], ["O", 0.5648, 0.5299, 0.6288], ["O", 0.8481, 0.6345, 0.8337], ["B", 0.506, 0.757, 0.6422], ["O", 0.7892, 0.1227, 0.9628], ["O", 0.7035, 0.7369, 0.7326], ["B", 0.9703, 0.9639, 0.687], ["B", 0.4141, 0.2229, 0.735], ["O", 0.6339, 0.7728, 0.63], ["O", 0.7117, 0.178, 0.8623], ["O", 0.4178, 0.7829, 0.7929], ["B", 0.4409, 0.291, 0.8414], ["Ti", 0.6269, 0.0364, 0.6541], ["O", 0.0508, 0.0184, 0.7106], ["O", 0.5075, 0.5147, 0.734], ["N", 0.3007, 0.7925, 0.9186], ["B", 0.3048, 0.7286, 0.9408], ["O", 0.9046, 0.4913, 0.6909], ["N", 0.3311, 0.6537, 0.9601], ["O", 0.6111, 0.6826, 0.911], ["O", 0.2459, 0.7308, 0.7262], ["N", 0.0462, 0.0065, 0.7705], ["B", 0.2816, 0.8685, 0.7253], ["B", 0.1072, 0.5804, 0.8283], ["O", 0.6492, 0.1132, 0.9092], ["O", 0.1646, 0.0622, 0.8131], ["O", 0.7758, 1.0, 0.8634], ["O", 0.4989, 0.978, 0.8216], ["B", 0.4936, 0.0905, 0.8284], ["O", 0.6221, 0.8322, 0.9535], ["O", 0.6146, 0.2917, 0.8888], ["B", 0.236, 0.3731, 0.9399], ["N", 0.9428, 0.9746, 0.631], ["O", 0.7551, 0.7796, 0.8719], ["N", 0.1832, 0.692, 0.8492], ["O", 0.2657, 0.9859, 0.6711], ["O", 0.3901, 0.6055, 0.7066], ["Ti", 0.8623, 0.4804, 0.7272], ["N", 0.7065, 0.5444, 0.8902], ["B", 0.4009, 0.891, 0.8014], ["O", 0.305, 0.9227, 0.7919], ["O", 0.1784, 0.3269, 0.8792], ["Ti", 0.0461, 0.5143, 0.6666], ["B", 0.6722, 0.6606, 0.6323], ["B", 0.686, 0.6649, 0.8891], ["B", 0.9122, 0.8439, 0.6444], ["B", 0.8912, 0.4529, 0.7977], ["N", 0.8535, 0.8434, 0.9743], ["O", 0.5256, 0.4032, 0.8584], ["O", 0.3175, 0.2861, 0.8343], ["N", 0.4017, 0.9476, 0.7065], ["O", 0.7158, 0.6486, 0.7959], ["N", 0.4907, 0.0242, 0.9601], ["N", 0.5283, 0.8392, 0.6676], ["O", 0.8254, 0.0075, 0.7271], ["B", 0.812, 0.0452, 0.6993], ["B", 0.8466, 0.4481, 0.9491], ["O", 0.506, 0.9851, 0.6259], ["N", 0.8029, 0.1055, 0.6346], ["N", 0.888, 0.0279, 0.6775], ["O", 0.7177, 0.3761, 0.9616], ["O", 0.9563, 0.852, 0.6723], ["B", 0.1903, 0.1762, 0.8297], ["B", 0.7876, 0.7917, 0.7984], ["O", 0.2466, 0.2698, 0.6722], ["O", 0.2513, 0.9024, 0.8789], ["N", 0.8182, 0.707, 0.632], ["O", 0.8351, 0.9521, 0.909], ["O", 0.2088, 0.6837, 0.6703], ["B", 0.3615, 0.6894, 0.7712], ["B", 0.8036, 0.5703, 0.9126], ["B", 0.7903, 0.913, 0.8815], ["O", 0.344, 0.1976, 0.7604], ["O", 0.1802, 0.2978, 0.7192], ["B", 0.0686, 0.2528, 0.8616], ["O", 0.3006, 0.5787, 0.8785], ["N", 0.3156, 0.4547, 0.919], ["O", 0.3582, 0.2355, 0.7104], ["O", 0.848, 0.4817, 0.9207], ["B", 0.4484, 0.5975, 0.7304], ["O", 0.7341, 0.5367, 0.7326], ["O", 0.2206, 0.9285, 0.7396], ["B", 0.8106, 0.1377, 0.8644], ["B", 0.6523, 0.5939, 0.7334], ["Ti", 0.6396, 0.0235, 0.9418], ["O", 0.7745, 0.4677, 0.7965], ["B", 0.2604, 0.2642, 0.7004], ["O", 0.0152, 0.59, 0.7479], ["B", 0.3937, 0.0289, 0.6827], ["Ti", 0.3645, 0.7478, 0.6898], ["N", 0.4744, 0.1921, 0.8326], ["N", 0.1124, 0.3874, 0.6778], ["B", 0.2636, 0.4521, 0.8909], ["N", 0.9193, 0.8612, 0.8136], ["O", 0.0086, 0.5603, 0.8099], ["O", 0.9731, 0.4929, 0.9617], ["O", 0.0624, 0.8285, 0.8494]]}, "definitions": "The barrier for holes is the channel's valence edge less the insulator's, and that for electrons is the insulator's conduction edge less the channel's. By our own rule, the glass's valence edge passes over one filled level for every 20 anions, which in oxides usually puts it 0.2 to 0.7 eV under the highest, and with nitrogen can put it further. Its conduction edge passes over up to as many empty levels that are spread over fewer than ten atoms.", "run_times": ["r²SCAN and HSE06 on the channel's crystal (4 atoms): 11 s on 16 vCPUs (Intel Xeon).", "melt, quench and vibrations of the glass with PET-MAD, 6 runs (135 atoms): 2,912 to 3,465 s each on 4 vCPUs (AMD EPYC).", "r²SCAN relaxation of the glass in the DFT code, 6 runs (135 atoms): 243 to 1,146 s each on 16 vCPUs (AMD EPYC, Intel Xeon).", "levels of the glass in the DFT code, once with HSE06 and twice with dielectric-dependent PBE0, 6 runs (135 atoms): 278 to 754 s each on 16 vCPUs (AMD EPYC, Intel Xeon).", "melt and quench of the insulator on the channel with PET-MAD, 10 runs (311 atoms): 881 to 1,618 s each on 16 vCPUs (AMD EPYC, Intel Xeon).", "r²SCAN relaxation of the stack in the DFT code, 10 runs (401 atoms): 342 to 1,033 s each on 16 vCPUs (AMD EPYC, Intel Xeon)."]}